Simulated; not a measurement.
{"formula": "C12H10O4S2", "space_group": "P-1", "property": "band gap", "method": {"name": "HSE06, without phonons or spin–orbit coupling, but for the values that name the coupling", "program": "dft", "known_error": ""}, "notes": ["Coordinates of k are in the reciprocal axes of the conventional cell."], "values": {"band_gap_eV": 2.78, "gap_type": "indirect", "valence_top_at": "zone-boundary point k = (0.5, 0, 0)", "conduction_bottom_at": "zone-boundary point k = (0.5, 0.5, 0.5)", "least_direct_gap_eV": 2.82, "least_direct_gap_at": "zone-boundary point k = (0.5, 0.5, 0.5)", "band_gap_with_spin_orbit_eV": 2.78}, "structure": {"cell": {"a": 3.777, "b": 5.884, "c": 13.473, "alpha": 79.19, "beta": 90.42, "gamma": 73.99}, "sites": [["C", "2i", 0.0664, 0.0171, 0.4502], ["C", "2i", 0.1062, 0.7432, 0.0906], ["C", "2i", 0.2167, 0.1887, 0.2784], ["C", "2i", 0.2598, 0.3441, 0.1841], ["C", "2i", 0.2694, 0.8447, 0.3998], ["C", "2i", 0.3558, 0.9416, 0.303], ["H", "2i", -0.0071, 0.6972, 0.025], ["H", "2i", 0.0531, 0.0806, 0.8975], ["H", "2i", 0.3496, 0.6539, 0.4324], ["H", "2i", 0.3942, 0.7358, 0.0805], ["H", "2i", 0.5162, 0.8373, 0.2522], ["O", "2i", 0.0753, 0.5758, 0.1814], ["O", "2i", 0.4424, 0.2728, 0.1164], ["S", "2i", 0.0178, 0.6985, 0.6241]], "relaxed_in": "r²SCAN+rVV10", "starting_structure": "a measured one from the Crystallography Open Database"}, "ground_state": {"method": "r²SCAN+rVV10", "program": "dft", "energy_above_hull_meV_per_atom": 221, "band_gap_eV": 2.17, "magnetic_order": "none"}, "notes_on_the_results": {"notes": ["Spin–orbit coupling doesn't change the gap in r²SCAN on this structure, and so is taken not to change HSE06's.", "The remaining notes are on the crystal's structure and ground state.", "Its volume ends 7% smaller than in the measured structure from which it began. The calculation leaves out thermal and zero-point expansion."]}, "run_times": {"this_property": ["HSE06 single point with band energies (28 atoms, 40 k-points, bands at 5 k-points): 22 s on 16 vCPUs (AMD EPYC).", "r²SCAN single point, 2 runs (28 atoms): 6 s (40 k-points) and 10 s (160 k-points) on 16 vCPUs (AMD EPYC).", "r²SCAN single point with band energies, 3 runs (28 atoms, 40 k-points): from 7 s (bands at 15 k-points) to 10 s (bands at 136 k-points) on 16 vCPUs (AMD EPYC), summing to 25 s.", "r²SCAN+SOC single point with band energies (28 atoms, 40 k-points, with a search for the band edges over many further k-points): 15 s on 16 vCPUs (AMD EPYC).", "Together these used 21 vCPU-minutes.", "Of these, the runs added for a study of the band edges with spin–orbit coupling (methods run: r²SCAN, r²SCAN+SOC) used 15 vCPU-minutes.", "A calculation may also rest on runs that weren't added for it."]}}